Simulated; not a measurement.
{"formula": "C14H10S5", "space_group": "P-1", "property": "refractive index and optical absorption", "method": {"name": "r²SCAN+rVV10 by independent particles, moved to HSE06's gap, without excitons, local fields, phonons or spin–orbit coupling", "program": "dft", "known_error": "In our tests on three crystals of molecules or rare-gas atoms the refractive index was 6 to 9% too high, partly because their relaxed cells are denser than the measured ones."}, "notes": ["Local fields, which are strong in a molecule or a molecular ion, would lower the index most along its bonds, and can halve the birefringence.", "The onsets rest on HSE06's gap, which is too narrow in such crystals, and leave out excitons, which lower a real edge and so take back much of that error, or reverse it. In our two tests, that gap lay 0.3 and 0.4 eV above the measured edge of absorption.", "Coordinates of k are in the reciprocal axes of the conventional cell.", "The remaining notes are on the crystal's structure and ground state.", "In a crystal of molecules, the gap in r²SCAN+rVV10 was typically 35 to 45% narrower than by G₀W₀ in our tests."], "structure": {"cell": {"a": 7.309, "b": 7.712, "c": 12.392, "alpha": 84.11, "beta": 84.32, "gamma": 78.01}, "sites": [["C", "2i", 0.0125, 0.3867, 0.3584], ["C", "2i", 0.015, 0.4926, 0.2574], ["C", "2i", 0.064, 0.9645, 0.2376], ["C", "2i", 0.0674, 0.0676, 0.1388], ["C", "2i", 0.0993, 0.8387, 0.9011], ["C", "2i", 0.1058, 0.0459, 0.7034], ["C", "2i", 0.1606, 0.4326, 0.7745], ["C", "2i", 0.1651, 0.6204, 0.596], ["C", "2i", 0.2147, 0.3246, 0.8772], ["C", "2i", 0.2238, 0.7234, 0.495], ["C", "2i", 0.2701, 0.8558, 0.8449], ["C", "2i", 0.2734, 0.9596, 0.7458], ["C", "2i", 0.3644, 0.2103, 0.3011], ["C", "2i", 0.3668, 0.3103, 0.2055], ["H", "2i", 0.0991, 0.755, 0.9769], ["H", "2i", 0.11, 0.1246, 0.6259], ["H", "2i", 0.1437, 0.8604, 0.4924], ["H", "2i", 0.139, 0.2156, 0.8944], ["H", "2i", 0.1942, 0.8925, 0.2689], ["H", "2i", 0.2004, 0.0761, 0.0933], ["H", "2i", 0.1839, 0.4072, 0.9463], ["H", "2i", 0.202, 0.6649, 0.4217], ["H", "2i", 0.3644, 0.2668, 0.8725], ["H", "2i", 0.3723, 0.7287, 0.4919], ["S", "2i", 0.2178, 0.2748, 0.4175], ["S", "2i", 0.2242, 0.5224, 0.1815], ["S", "2i", 0.3273, 0.4889, 0.6767], ["S", "2i", 0.478, 0.756, 0.9068], ["S", "2i", 0.4864, -0.0024, 0.6769]], "relaxed_in": "r²SCAN+rVV10", "starting_structure": "a measured one from the Crystallography Open Database"}, "values": {"refractive_index_at_long_wavelengths": 1.98, "electronic_permittivity": 3.93, "refractive_index_at_589_nm": 2.06, "refractive_index_at_589_nm_by_polarisation": {"at 32° from b": 1.71, "at 35° from c": 2.15, "at 24° from a": 2.28}, "birefringence_at_long_wavelengths": 0.499, "birefringence_at_589_nm": 0.576, "abbe_number": 15, "onset_of_direct_absorption_at_1_per_μm_eV": 3.18, "onset_above_band_gap_eV": 0.18, "onset_of_direct_absorption_at_10_per_μm_eV": 3.73, "direct_absorption_at_589_nm_per_μm": 0, "efficiency_of_an_ideal_solar_cell_0.5_μm_thick_by_direct_absorption_percent": 2.6}, "ground_state": {"method": "r²SCAN+rVV10", "program": "dft", "energy_above_hull_meV_per_atom": 188, "magnetic_order": "none"}, "notes_on_the_results": {"notes": ["Every transition is moved up by 0.75 eV, which makes the least direct gap 3.11 eV, as in HSE06. The band gap in HSE06 is 3.00 eV, and without phonons nothing is absorbed between the two.", "The transition across r²SCAN+rVV10's least direct gap, at the zone-boundary point k = (0.5, 0.5, 0), is weak: its Kane energy 2|p|²/m is 0.03 eV, as a mean over polarisations. The first transition at that point whose mean Kane energy is 1 eV or more lies 1.43 eV higher.", "Some polarisation reaches 1 per μm at 3.14 eV, and at 3.86 eV all of them do, a spread of 0.72 eV. The first polarisation lies at 16° from c and the last at 37° from b, 61° apart.", "Up to 10 eV, the mean ε₂, smoothed by 0.1 eV, has 5 peaks, of which the lowest in energy and the most prominent are 2.1 at 4.1 eV, 4.6 at 5.0 eV, 2.9 at 6.4 eV and 3.6 at 9.0 eV.", "Sunlight (AM1.5G) offers 1.9 mA/cm² above the band gap of 3.00 eV, of which a film 500 nm thick on a mirror, with no reflection at its front, absorbs 1.1 by direct transitions. With only the radiative loss of a perfect absorber with that gap, a film's efficiency would be 2.6%."]}, "run_times": {"this_property": ["HSE06 single point with band energies (58 atoms, 18 k-points, bands at 6 k-points): 54 s on 32 vCPUs (Intel Xeon).", "r²SCAN+rVV10 single point with independent-particle optics (58 atoms, 32 k-points, 8-point k-mesh for the optics, 250 bands, k·p interpolation between the k-points): 58 s on 16 vCPUs (Intel Xeon).", "r²SCAN+rVV10 single point with independent-particle optics (58 atoms, 32 k-points, 1 k-point for the optics, 78 empty bands): 61 s on 16 vCPUs (Intel Xeon).", "Together these used 61 vCPU-minutes."]}}